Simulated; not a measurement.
{"formula": "Ba3SrAu", "space_group": "Cm", "property": "orbital make-up of the electronic states", "method": {"name": "r²SCAN, with Löwdin's projections of the states", "program": "our DFT code", "known_error": "In our tests on 61 crystals, our DFT code and VASP agreed within 0.05 eV on a centre and 1 point on a share nine times in ten, but another choice of orbitals often changes a share by 10 to 60% of itself, and typically moves a centre by 0.1 eV, or by 0.3 for an early metal's d and 0.7 for a metal's p."}, "notes": ["Our DFT code projects the states on free atoms' orbitals, made orthogonal by Löwdin's method, and our own script averages over energy, so counts and shares are approximate.", "A shell's centre is the mean energy of the middle 80% of its filled states, over all its element's atoms, and its marks are the means around their 10% and 90% points. Its count includes its share of the bonds, so a formally empty shell has one too.", "Energies are from the Fermi level, and states are counted down to −12 eV, or −17 for Ba 5p. A shell may have gaps between its marks, so its centre is a mean and needn't be a level. Weight in a distant band can pull a mark far out, and the centre too.", "Densities of states are of both spins, and are converged to about 5%, except beside narrow peaks and in dips. Those at the Fermi level are averaged over about 0.1 eV, so beside a steep edge they take in its tail.", "The rest of the states lies in shells that aren't named, such as most elements' outer s, or in no orbital, as between the atoms. Most metals' empty p shells aren't projected on, so their neighbours' counts and shares take in part of that weight.", "The empty d shells of Ba and Sr are projected on for the shares, and not for the counts.", "The d shells of Ba and Sr are wide enough to take in part of the neighbours' states, so their weight at the Fermi level can be too high.", "These states are calculated without spin–orbit coupling, which would split Au 5d and Ba 5p.", "The remaining notes are on the crystal's structure and ground state.", "r²SCAN can give a metal moments that are too large, or that the real one lacks, and can choose the wrong order."], "caution": "The crystal's structure or ground state is in some doubt; see the notes after the results.", "values": {"filled_shells": {"Ba 5p": {"electrons_per_atom": 6.0, "centre_eV": -14.62, "lower_mark_eV": -14.8, "upper_mark_eV": -14.4}, "Au 5d": {"electrons_per_atom": 9.9, "centre_eV": -4.62, "lower_mark_eV": -4.7, "upper_mark_eV": -4.5}}, "states_at_the_fermi_level_per_eV_per_atom": 0.76, "mean_states_per_eV_per_atom_in_ranges_from_the_fermi_level": {"−1.5 to 0 eV": 0.77, "−0.3 to 0 eV": 0.82, "0 to 0.3 eV": 1.12, "0 to 1.5 eV": 1.5}, "shares_at_the_fermi_level_percent": {"Ba 5d": 63, "Sr 4d": 15, "Au 5d": 1, "the rest": 21}, "states_at_the_fermi_level_per_eV_per_atom_of_its_element": {"Ba 5d": 0.8, "Sr 4d": 0.58, "Au 5d": 0.03}}, "structure": {"cell": {"a": 15.072, "b": 4.393, "c": 16.255, "beta": 108.48}, "sites": [["Ba", "2a", 0, 0, 0], ["Ba", "2a", 0.0112, 0, 0.5967], ["Ba", "2a", 0.2207, 0, 0.4906], ["Ba", "2a", 0.3492, 0, 0.7487], ["Ba", "2a", 0.6434, 0, 0.2335], ["Ba", "2a", 0.6575, 0, 0.8412], ["Sr", "2a", 0.3118, 0, 0.0911], ["Sr", "2a", 0.4355, 0, 0.3412], ["Au", "2a", 0.6879, 0, 0.6416], ["Au", "2a", 0.9629, 0, 0.1974]], "relaxed_in": "r²SCAN", "starting_structure": "a calculated one from the Alexandria database"}, "ground_state": {"method": "r²SCAN", "program": "our DFT code", "energy_above_hull_meV_per_atom": 17, "magnetic_order": "ferromagnetic", "kind_of_order_is_decided_in_this_method": false}, "notes_on_the_results": {"notes": ["Within 1.5 eV of the Fermi level the density of states, per eV and atom and averaged over about 0.1 eV, is highest (1.80) at +1.25 eV. Within 1.5 eV of the Fermi level it is lowest (0.45) at the lower end of that range.", "The remaining notes are on the crystal's structure and ground state.", "The magnetic order is undecided, since a rougher run with opposed spins, which are slight within the atomic spheres, ended near or below parallel spins and wasn't followed up."]}, "run_times": {"this_property": ["Our DFT code, r²SCAN single point with density of states, with its SCF unconverged, 2 runs (10 atoms, 9×9×9 k-mesh, 16×16×16 k-mesh for the density of states, spin-polarised): 22 to 26 min each on 16 vCPUs (AMD EPYC).", "Our DFT code, r²SCAN single point with density of states, 2 runs (10 atoms, 9×9×9 k-mesh, 16×16×16 k-mesh for the density of states, spin-polarised): 18 to 46 min each on 32 vCPUs.", "Together these used 47 vCPU-hours.", "Of these, the runs added for the analysis of the shells (methods run: r²SCAN) used 15 vCPU-hours.", "Of these, the runs added for the analysis of the Fermi level (methods run: r²SCAN) used 31 vCPU-hours.", "A calculation may also rest on runs that weren't added for it."]}}